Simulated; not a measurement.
{"series": "Crystals in Fm-3m with 1 Sn and 1 X in the primitive cell: Hall coefficients", "what_changes": "the element X, and at times its site or the structure's type", "about": "These values are gathered from the members' own records, and the series may have further members that aren't given here. A pair of members is compared in the methods that have both. The methods disagree on it if two put it in opposite orders, each by more than any stated margin, and it's otherwise too close to tell if one is within that margin. Signs are counted likewise. A percentage is null where the mean size is within the margin. Agreement between methods doesn't show that they're right.", "quantities": [{"quantity": "the mean weak-field Hall coefficient at 295 K, for equal mean free paths, in 1e-10 m³/C", "methods_and_checks": ["Plane-wave PAW DFT, on perfect crystals at zero pressure, some of which may really be disordered, or stable only at another pressure or temperature. The main method is r²SCAN. Every method takes the main one's 0 K lattice. The transport is semiclassical, and the scattering isn't calculated: all states are assumed to have equal paths. The mean is a third of the Hall tensor's trace, and is negative for electrons. Our Hall coefficients missed their lab check, which was fixed beforehand for equal paths. In 15 nonmagnetic compounds at room temperature, two of them silicides and none an aluminide, the main method's differed from the measured ones by a median 59%, with one sign wrong, and 5 of 14 elements' signs were wrong too. For equal times the compounds' differed by 57%, with no sign wrong. With the phonons' own scattering they differed by 39%, with no sign wrong, in the 14 that gave a value. Most of the measurements are of films or were read off figures, and three doubtful ones were left out. Other studies of three of our worst misses, which we looked for only afterwards, differ from those used by up to tenfold and lie nearer to ours, so these figures may overstate our errors up to twofold."], "members": [{"member": "SnP (Fm-3m)", "r²SCAN": -2.37, "PBEsol": -2.32, "LAK": -2.42, "HSE06": -2.37, "r²SCAN with spin–orbit coupling": -2.36}, {"member": "SnAs (Fm-3m)", "r²SCAN": -2.58, "PBEsol": -2.53, "LAK": -2.62, "HSE06": -2.58, "r²SCAN with spin–orbit coupling": -2.58}, {"member": "SnSb (Fm-3m)", "note": "Dispersion may matter to its structure, and was left out, so any weakly bound layers or chains may lie too far apart.", "r²SCAN": -1.24, "PBEsol": -0.254, "LAK": -1.67, "HSE06": -1.32, "r²SCAN with spin–orbit coupling": -1.42}], "agreement": {"margin": 0.05, "all methods": {"on_each_member's_sign": {"agree": 3, "disagree": 0}, "on_each_pair's_order": {"agree": 3, "disagree": 0}}, "PBEsol against r²SCAN": {"on_each_member's_sign": {"agree": 3, "disagree": 0}, "on_each_pair's_order": {"agree": 3, "disagree": 0}, "mean_difference": 0.362, "mean_absolute_difference_as_percent_of_the_mean_size": 17.5, "mean_absolute_difference_in_changes_between_members_as_percent_of_their_mean_size": 69.9}, "LAK against r²SCAN": {"on_each_member's_sign": {"agree": 3, "disagree": 0}, "on_each_pair's_order": {"agree": 3, "disagree": 0}, "mean_difference": -0.173, "mean_absolute_difference_as_percent_of_the_mean_size": 8.4, "mean_absolute_difference_in_changes_between_members_as_percent_of_their_mean_size": 29.1}, "HSE06 against r²SCAN": {"on_each_member's_sign": {"agree": 3, "disagree": 0}, "on_each_pair's_order": {"agree": 3, "disagree": 0}, "mean_difference": -0.0267, "mean_absolute_difference_as_percent_of_the_mean_size": 1.3, "mean_absolute_difference_in_changes_between_members_as_percent_of_their_mean_size": 6.0}, "r²SCAN with spin–orbit coupling against r²SCAN": {"on_each_member's_sign": {"agree": 3, "disagree": 0}, "on_each_pair's_order": {"agree": 3, "disagree": 0}, "mean_difference": -0.0567, "mean_absolute_difference_as_percent_of_the_mean_size": 3.1, "mean_absolute_difference_in_changes_between_members_as_percent_of_their_mean_size": 14.2}}}, {"quantity": "the mean weak-field Hall coefficient at 295 K, for equal relaxation times, in 1e-10 m³/C", "methods_and_checks": ["Plane-wave PAW DFT, on perfect crystals at zero pressure, some of which may really be disordered, or stable only at another pressure or temperature. The main method is r²SCAN. Every method takes the main one's 0 K lattice. The transport is semiclassical, and the scattering isn't calculated: all states are assumed to have equal times. The mean is a third of the Hall tensor's trace, and is negative for electrons. Our Hall coefficients missed their lab check, which was fixed beforehand for equal paths. In 15 nonmagnetic compounds at room temperature, two of them silicides and none an aluminide, the main method's differed from the measured ones by a median 59%, with one sign wrong, and 5 of 14 elements' signs were wrong too. For equal times the compounds' differed by 57%, with no sign wrong. With the phonons' own scattering they differed by 39%, with no sign wrong, in the 14 that gave a value. Most of the measurements are of films or were read off figures, and three doubtful ones were left out. Other studies of three of our worst misses, which we looked for only afterwards, differ from those used by up to tenfold and lie nearer to ours, so these figures may overstate our errors up to twofold."], "members": [{"member": "SnP (Fm-3m)", "r²SCAN": -1.92, "PBEsol": -1.82, "LAK": -2.06, "HSE06": -1.92, "r²SCAN with spin–orbit coupling": -1.9}, {"member": "SnAs (Fm-3m)", "r²SCAN": -1.97, "PBEsol": -1.86, "LAK": -2.02, "HSE06": -1.95, "r²SCAN with spin–orbit coupling": -1.95}, {"member": "SnSb (Fm-3m)", "note": "Dispersion may matter to its structure, and was left out, so any weakly bound layers or chains may lie too far apart.", "r²SCAN": -1.79, "PBEsol": -1.33, "LAK": -1.87, "HSE06": -1.81, "r²SCAN with spin–orbit coupling": -1.84}], "agreement": {"margin": 0.05, "all methods": {"on_each_member's_sign": {"agree": 3, "disagree": 0}, "on_each_pair's_order": {"agree": 2, "disagree": 0, "too_close_to_tell": 1}}, "PBEsol against r²SCAN": {"on_each_member's_sign": {"agree": 3, "disagree": 0}, "on_each_pair's_order": {"agree": 2, "disagree": 0, "too_close_to_tell": 1}, "mean_difference": 0.223, "mean_absolute_difference_as_percent_of_the_mean_size": 11.8, "mean_absolute_difference_in_changes_between_members_as_percent_of_their_mean_size": 200.0}, "LAK against r²SCAN": {"on_each_member's_sign": {"agree": 3, "disagree": 0}, "on_each_pair's_order": {"agree": 2, "disagree": 0, "too_close_to_tell": 1}, "mean_difference": -0.09, "mean_absolute_difference_as_percent_of_the_mean_size": 4.8, "mean_absolute_difference_in_changes_between_members_as_percent_of_their_mean_size": 50.0}, "HSE06 against r²SCAN": {"on_each_member's_sign": {"agree": 3, "disagree": 0}, "on_each_pair's_order": {"agree": 2, "disagree": 0, "too_close_to_tell": 1}, "mean_difference": 0.0, "mean_absolute_difference_as_percent_of_the_mean_size": 0.7, "mean_absolute_difference_in_changes_between_members_as_percent_of_their_mean_size": 22.2}, "r²SCAN with spin–orbit coupling against r²SCAN": {"on_each_member's_sign": {"agree": 3, "disagree": 0}, "on_each_pair's_order": {"agree": 2, "disagree": 0, "too_close_to_tell": 1}, "mean_difference": -0.00333, "mean_absolute_difference_as_percent_of_the_mean_size": 1.6, "mean_absolute_difference_in_changes_between_members_as_percent_of_their_mean_size": 38.9}}}, {"quantity": "the mean weak-field Hall coefficient at 295 K, for the phonons' own scattering, in 1e-10 m³/C", "methods_and_checks": ["Plane-wave PAW DFT, on perfect crystals at zero pressure, some of which may really be disordered, or stable only at another pressure or temperature. The main method is r²SCAN. The linearised Boltzmann equation was solved at 295 K, at each functional's own 0 K lattice and without spin–orbit coupling, with harmonic phonons and their couplings from density-functional perturbation theory. It leaves out thermal expansion, anharmonicity, defects and all other scattering. The mean is a third of the Hall tensor's trace, and is negative for electrons. Our Hall coefficients missed their lab check, which was fixed beforehand for equal paths. In 15 nonmagnetic compounds at room temperature, two of them silicides and none an aluminide, the main method's differed from the measured ones by a median 59%, with one sign wrong, and 5 of 14 elements' signs were wrong too. For equal times the compounds' differed by 57%, with no sign wrong. With the phonons' own scattering they differed by 39%, with no sign wrong, in the 14 that gave a value. Most of the measurements are of films or were read off figures, and three doubtful ones were left out. Other studies of three of our worst misses, which we looked for only afterwards, differ from those used by up to tenfold and lie nearer to ours, so these figures may overstate our errors up to twofold."], "members": [{"member": "SnP (Fm-3m)", "r²SCAN": -2.34, "PBEsol": -2.0, "RPBE": -2.27}, {"member": "SnAs (Fm-3m)", "note": "In r²SCAN, PBEsol and RPBE the program warned that its phonons hadn't converged with their meshes.", "r²SCAN": -2.16, "PBEsol": -1.87, "RPBE": -2.1}, {"member": "SnSb (Fm-3m)", "note": "Dispersion may matter to its structure, and was left out, so any weakly bound layers or chains may lie too far apart. In r²SCAN and RPBE the program warned that its phonons hadn't converged with their meshes.", "r²SCAN": -1.73, "PBEsol": -1.14, "RPBE": -1.26}], "agreement": {"margin": 0.05, "all methods": {"on_each_member's_sign": {"agree": 3, "disagree": 0}, "on_each_pair's_order": {"agree": 3, "disagree": 0}}, "PBEsol against r²SCAN": {"on_each_member's_sign": {"agree": 3, "disagree": 0}, "on_each_pair's_order": {"agree": 3, "disagree": 0}, "mean_difference": 0.407, "mean_absolute_difference_as_percent_of_the_mean_size": 19.6, "mean_absolute_difference_in_changes_between_members_as_percent_of_their_mean_size": 49.2}, "RPBE against r²SCAN": {"on_each_member's_sign": {"agree": 3, "disagree": 0}, "on_each_pair's_order": {"agree": 3, "disagree": 0}, "mean_difference": 0.2, "mean_absolute_difference_as_percent_of_the_mean_size": 9.6, "mean_absolute_difference_in_changes_between_members_as_percent_of_their_mean_size": 67.2}}}, {"quantity": "the transverse magnetoresistance at 295 K, in 10 T and for a path of 10 nm, in %", "methods_and_checks": ["Plane-wave PAW DFT, on perfect crystals at zero pressure, some of which may really be disordered, or stable only at another pressure or temperature. The main method is r²SCAN. Every method takes the main one's 0 K lattice. The transport is semiclassical, and the scattering isn't calculated: all states are assumed to have equal paths. It's a mean over three axes at right angles, and has no lab check."], "members": [{"member": "SnP (Fm-3m)", "r²SCAN": 0.18, "PBEsol": 0.21, "LAK": 0.15, "HSE06": 0.18, "r²SCAN with spin–orbit coupling": 0.18}, {"member": "SnAs (Fm-3m)", "r²SCAN": 0.24, "PBEsol": 0.28, "LAK": 0.21, "HSE06": 0.24, "r²SCAN with spin–orbit coupling": 0.24}, {"member": "SnSb (Fm-3m)", "note": "Dispersion may matter to its structure, and was left out, so any weakly bound layers or chains may lie too far apart.", "r²SCAN": 0.92, "PBEsol": 1.1, "LAK": 0.81, "HSE06": 0.91, "r²SCAN with spin–orbit coupling": 0.88}], "agreement": {"margin": 0.01, "all methods": {"on_each_member's_sign": {"agree": 3, "disagree": 0}, "on_each_pair's_order": {"agree": 3, "disagree": 0}}, "PBEsol against r²SCAN": {"on_each_member's_sign": {"agree": 3, "disagree": 0}, "on_each_pair's_order": {"agree": 3, "disagree": 0}, "mean_difference": 0.0833, "mean_absolute_difference_as_percent_of_the_mean_size": 18.7, "mean_absolute_difference_in_changes_between_members_as_percent_of_their_mean_size": 20.3}, "LAK against r²SCAN": {"on_each_member's_sign": {"agree": 3, "disagree": 0}, "on_each_pair's_order": {"agree": 3, "disagree": 0}, "mean_difference": -0.0567, "mean_absolute_difference_as_percent_of_the_mean_size": 12.7, "mean_absolute_difference_in_changes_between_members_as_percent_of_their_mean_size": 10.8}, "HSE06 against r²SCAN": {"on_each_member's_sign": {"agree": 3, "disagree": 0}, "on_each_pair's_order": {"agree": 3, "disagree": 0}, "mean_difference": -0.00333, "mean_absolute_difference_as_percent_of_the_mean_size": 0.7, "mean_absolute_difference_in_changes_between_members_as_percent_of_their_mean_size": 1.4}, "r²SCAN with spin–orbit coupling against r²SCAN": {"on_each_member's_sign": {"agree": 3, "disagree": 0}, "on_each_pair's_order": {"agree": 3, "disagree": 0}, "mean_difference": -0.0133, "mean_absolute_difference_as_percent_of_the_mean_size": 3.0, "mean_absolute_difference_in_changes_between_members_as_percent_of_their_mean_size": 5.4}}}]}